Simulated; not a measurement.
{"formula": "PbWO4", "space_group": "I4_1/a", "property": "the elastic constants, and the bulk, shear and Young's moduli", "method": {"name": "small strains, starting from the crystal as relaxed in BEEF-vdW", "program": "VASP 6.6.1", "run_in": "BEEF-vdW", "as_run": ["VASP strained the relaxed crystal, in BEEF-vdW."], "in_general": "The cell is strained slightly along each independent direction, its atoms are relaxed, and the elastic constants are read from the stresses, in the ground state's own method and magnetic order. The moduli are Hill's means for a dense polycrystal at 0 K. They say how a perfect crystal gives at first, and nothing of when it yields or breaks. Our DFT code, VASP or ABINIT gives the forces and stresses, and our own scripts fit the constants to them. Outside our DFT code they also relax the atoms, and they correct VASP's stress for its cutoff."}, "notes": ["VASP strained the relaxed crystal, in BEEF-vdW."], "structure": {"origin_choice": 2, "cell": {"a": 5.567, "c": 12.4}, "sites": [["Pb", "4a", 0, 0.25, 0.125], ["W", "4b", 0, 0.25, 0.625], ["O", "16f", 0.1352, 0.0168, 0.7053]], "relaxed_in": "BEEF-vdW", "starting_structure": "a measured one from the Crystallography Open Database"}, "values": {"bulk_modulus_in_GPa": 61, "shear_modulus_in_GPa": 23, "Young's_modulus_in_GPa": 62}, "notes_on_the_results": {"notes": ["Elastic constants in GPa (atoms relaxed under strains of about 1%, x along a and y in the plane of a and b): C₁₁ = 95.6, C₁₂ = 54.1, C₁₃ = 43.6, C₃₃ = 81.3, C₄₄ = 22.4, C₆₆ = 32.9, C₁₆ = −9.7.", "A polycrystal, by Hill's mean: bulk modulus 61.2 GPa, shear modulus 23.3 GPa, Young's modulus 62.0 GPa, Poisson's ratio 0.33."]}, "run_times": {"this_calculation": ["The learned potential PET-OMat, finite-difference Hessian to precondition DFT's relaxation, 5 runs (12 atoms): 9 to 12 s each on 4 vCPUs (AMD EPYC), summing to 55 s.", "VASP, BEEF-vdW relaxation in a fixed cell for the elastic constants, 5 runs (12 atoms, 128 k-points): from 2.0 min (1 step) to 37 min (9 steps) on 16 vCPUs, summing to 89 min.", "Together these used 24 vCPU-hours."]}}